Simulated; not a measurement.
{"formula": "Ag3(O2)F2", "space_group": "C2/m", "property": "orbital make-up of the electronic states", "method": {"name": "r²SCAN, with Löwdin's projections of the states", "program": "our DFT code", "known_error": "In our tests on 61 crystals, our DFT code and VASP agreed within 0.05 eV on a centre and 1 point on a share nine times in ten, but another choice of orbitals often changes a share by 10 to 60% of itself, and typically moves a centre by 0.1 eV, or by 0.3 for an early metal's d and 0.7 for a metal's p."}, "notes": ["Our DFT code projects the states on free atoms' orbitals, made orthogonal by Löwdin's method, and our own script averages over energy, so counts and shares are approximate.", "A shell's centre is the mean energy of the middle 80% of its filled states, over all its element's atoms, and its marks are the means around their 10% and 90% points. Its count includes its share of the bonds, so a formally empty shell has one too.", "What a shell has below the lowest energy that is counted, as in the 2s bands of N, O and F, is left out, so its count can be short.", "Energies are from the Fermi level, and states are counted down to −12 eV. A shell may have gaps between its marks, so its centre is a mean and needn't be a level. Weight in a distant band can pull a mark far out, and the centre too.", "Densities of states are of both spins, and are converged to about 5%, except beside narrow peaks and in dips. Those at the Fermi level are averaged over about 0.1 eV, so beside a steep edge they take in its tail.", "The rest of the states lies in shells that aren't named, such as most elements' outer s, or in no orbital, as between the atoms. Most metals' empty p shells aren't projected on, so their neighbours' counts and shares take in part of that weight.", "The remaining notes are on the crystal's structure and ground state.", "r²SCAN can give a metal moments that are too large, or that the real one lacks, and can choose the wrong order."], "caution": "The crystal's structure or ground state is in some doubt; see the notes after the results.", "values": {"filled_shells": {"Ag 4d": {"electrons_per_atom": 9.8, "centre_eV": -2.81, "lower_mark_eV": -4.6, "upper_mark_eV": -1.8}, "O 2p": {"electrons_per_atom": 4.3, "centre_eV": -5.12, "lower_mark_eV": -7.9, "upper_mark_eV": -0.7}, "F 2p": {"electrons_per_atom": 5.7, "centre_eV": -4.87, "lower_mark_eV": -5.9, "upper_mark_eV": -2.1}}, "states_at_the_fermi_level_per_eV_per_atom": 0.19, "mean_states_per_eV_per_atom_in_ranges_from_the_fermi_level": {"−1.5 to 0 eV": 0.35, "−0.3 to 0 eV": 0.2, "0 to 0.3 eV": 0.19, "0 to 1.5 eV": 0.15}, "shares_at_the_fermi_level_percent": {"O 2p": 60, "Ag 4d": 21, "F 2p": 4, "the rest": 15}, "states_at_the_fermi_level_per_eV_per_atom_of_its_element": {"Ag 4d": 0.094, "O 2p": 0.39, "F 2p": 0.025}}, "structure": {"cell": {"a": 7.188, "b": 3.668, "c": 7.206, "beta": 92.64}, "sites": [["Ag", "2a", 0, 0, 0], ["Ag", "4i", 0.3286, 0, 0.709], ["O", "4i", 0.0866, 0, 0.466], ["F", "4i", 0.3396, 0, 0.1485]], "relaxed_in": "r²SCAN", "starting_structure": "a calculated one from the Alexandria database"}, "ground_state": {"method": "r²SCAN", "program": "our DFT code", "energy_above_hull_meV_per_atom": 104, "magnetic_order": "ferromagnetic", "kind_of_order_is_decided_in_this_method": false}, "notes_on_the_results": {"notes": ["Within 1.5 eV of the Fermi level the density of states, per eV and atom and averaged over about 0.1 eV, is highest (0.81) at the lower end of that range. Within 1.5 eV of the Fermi level it is lowest (0.057) at +1.10 eV.", "The remaining notes are on the crystal's structure and ground state.", "The magnetic order is undecided, since the lowest states are too close to rank with confidence.", "The crystal's O₂ or O₃ groups have unpaired electrons, which r²SCAN spreads into a band. The superoxides of K, Rb and Cs are really insulators (Kováčik et al., 2012, arXiv:1206.1423), and this crystal may well be one too."]}, "run_times": {"this_property": ["Our DFT code, r²SCAN single point with density of states (7 atoms, 605 k-points, 3,600-point k-mesh for the density of states, spin-polarised): 43 s on 16 vCPUs (AMD EPYC)."]}}